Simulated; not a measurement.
{"formula": "La3Rh2Si3", "space_group": "Cmcm", "property": "optical response and colour of a metal", "method": {"name": "r²SCAN", "program": "dft", "known_error": "In our tests on 21 metals, its reflectance near 633 nm missed the measured one by 4 percentage points in the median, but by 19 to 28 in copper, TiN and AuAl₂, and in an earlier test by 38 in VN."}, "notes": ["The spectrum is that of independent particles, without local fields or spin–orbit coupling. The free electrons' damping isn't calculated, but taken as 0.1 eV. The transitions between bands are smeared by 0.1 eV, and their lifetimes, which would smooth peaks and dips, are left out.", "A reflectance is a flat surface's at normal incidence, and the colour is that of its mirror reflection in daylight. They and ε are means over polarisations. The film is free-standing and has that mean ε, and the sunlight is AM1.5G. The sphere is far smaller than the wavelength, and a value for a range is a mean over photon energy. The dip is the lowest clear local minimum from 390 to 750 nm, and its place is only rough.", "r²SCAN misplaces the f levels of La, so the transitions from or to them are unreliable.", "The lowest plasmon is taken as the first energy at which ε₁ rises through zero with an ε₂ under 2, or under 5 if that zero is sharp. The strongest peak of energy loss can lie far higher. Over 8 eV ε₁ often grazes zero, so the plasmon can be many eV wide, and another zero could have counted. Its energy hasn't been tested against measurement."], "values": {"unscreened_plasma_energy_of_free_electrons_eV": 2.11, "least_unscreened_plasma_energy_over_polarisations_eV": 1.7, "polarisation_of_plasmon_and_onset": "along a", "lowest_plasmon_eV": 14.13, "interband_onset_eV": null, "reflectance_percent": {"450 nm": 43, "550 nm": 47, "633 nm": 48, "650 nm": 49}, "permittivity_at_633_nm": {"ε1": 4.9, "ε2": 18}, "dip_in_reflectance": {"wavelength_nm": 450, "reflectance_percent": 43}, "interband_ε2": {"0.5 eV": 37, "0.75 eV": 32, "1 eV": 26, "1.25 eV": 21, "1.5 eV": 20, "2 eV": 18, "3 eV": 14, "5 eV": 7.5}, "colour_CIELAB": {"L*": 74, "a*": 0, "b*": 3, "C*": 3}, "sunlight_absorbed_by_an_opaque_piece_percent": 50, "daylight_through_a_10_nm_film_percent": 27, "width_of_hyperbolic_range_eV": 0.0, "absorption_of_a_small_sphere_in_water_um2_per_um3": {"400 to 700 nm": 14, "700 to 1350 nm": 5.5}, "mean_interband_ε2_from_800_to_2500_nm": 26}, "structure": {"cell": {"a": 4.253, "b": 11.592, "c": 14.531}, "sites": [["La", "4c", 0, 0.151, 0.25], ["La", "8f", 0, 0.4267, 0.1084], ["Rh", "8f", 0, 0.2747, 0.5736], ["Si", "4c", 0, 0.8365, 0.25], ["Si", "8f", 0, 0.1342, 0.046]], "relaxed_in": "r²SCAN", "starting_structure": "a guess, made by putting other elements into another crystal's structure, and relaxing or resizing it with learned potentials"}, "ground_state": {"method": "r²SCAN", "program": "dft", "energy_above_hull_meV_per_atom": 93, "magnetic_order": "none"}, "notes_on_the_results": {"notes": ["The free electrons' plasma energy is 2.11 eV (2.7 along a, 1.7 along b and 1.9 along c). The plasmon is given for light polarised along a, where the crystal conducts best. That polarisation's ε₁ first rises through zero at 0.59 eV, but with an ε₂ of 29 that is too damped to count as a plasmon. The lowest zero that is sharp, or has little loss, is the plasmon at 14.13 eV.", "For light polarised along a, the ε₂ of the transitions between bands is already over 1 at 0.3 eV, the lowest energy that is looked at, so no onset is given. A clear window, in which it stays under 1 just above the plasmon, is looked for only where the plasmon lies under 5 eV.", "At 633 nm, depending on the polarisation, it reflects 51% along a, 45% along b and 49% along c, a contrast of 5 points by the unrounded values.", "The absorption of a small sphere of it in water has no strong, clear peak between 0.5 and 5 eV, but rises to 64 μm² per μm³ by 5 eV. The sphere's plasmon needs ε₁ near −3.5 and a small ε₂.", "From 4.25 eV to 5.64 eV, ε₁ is negative for one polarisation and positive for another, and that is the widest of several such stretches. But to count as hyperbolic it has to be larger in size than ε₂ in both, and no such range is 0.05 eV wide. Within that stretch it comes nearest at 5.08 eV, where ε is 0.84 + 7.6i along a, −2.8 + 7.4i along b and −1.4 + 6.8i along c."]}, "run_times": {"this_property": ["r²SCAN single point with independent-particle optics (16 atoms, 160 k-points, 40-point k-mesh for the optics, 274 bands, k·p interpolation between the k-points): 3.0 min on 4 vCPUs (AMD EPYC)."]}}